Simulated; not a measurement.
{"formula": "Na6MnSe4", "space_group": "P6_3mc", "property": "electric field gradients and quadrupole couplings", "method": {"name": "r²SCAN+rVV10", "program": "dft", "known_error": "In our tests on 74 crystals, none a known magnet or with a U, 83 quadrupole couplings lay typically 10% from the measured ones, but small ones can be far off, and in four salts with nearly degenerate d orbitals Fe's Mössbauer splittings were mostly 1.6 to 3 times too large."}, "notes": ["The gradients are for atoms at rest. Vzz is the tensor's principal value of largest size. A coupling is the size of eQVzz/h, for the isotope's tabulated quadrupole moment Q (Stone, IAEA, INDC(NDS)-0833, 2021). A site's number counts its element's sites in the structure's order.", "The gradients are those of the magnetic state, whose order, uneven filling of the orbitals or slight distortion can give a site a gradient or an asymmetry that the structure's symmetry forbids. Where it makes a site's atoms differ, the largest is given. An NQR line leaves out the hyperfine field of that order, which would split it.", "The remaining notes are on the crystal's structure and ground state.", "Without a U, the gap in r²SCAN+rVV10 of a compound with moments on an open d shell can be several times too narrow.", "r²SCAN+rVV10 can choose the wrong magnetic order, or give one to a crystal that really has none."], "caution": "Some of these results are doubtful; see the notes after them.", "structure": {"cell": {"a": 9.308, "c": 7.144}, "sites": [["Na", "6c", 0.1476, 0.8524, 0], ["Na", "6c", 0.4702, 0.5298, 0.3298], ["Mn", "2b", "1/3", "2/3", 0.7099], ["Se", "2b", "1/3", "2/3", 0.0635], ["Se", "6c", 0.1849, 0.8151, 0.6011]], "relaxed_in": "r²SCAN+rVV10", "starting_structure": "a measured one from the Crystallography Open Database"}, "values": {"sites": {"Na1": {"Vzz_1e21_V_per_m2": -0.79, "asymmetry": 0.98, "isotope": "23Na", "quadrupole_coupling_size_MHz": 2.0, "highest_NQR_line_MHz": 1.15}, "Na2": {"Vzz_1e21_V_per_m2": -0.23, "asymmetry": 0.09, "Vzz_axis": "at 66° to its shortest bond (to Se)", "isotope": "23Na", "quadrupole_coupling_size_MHz": 0.587, "highest_NQR_line_MHz": 0.294}, "Mn": {"Vzz_1e21_V_per_m2": 0.29, "asymmetry": 0.01, "isotope": "55Mn", "quadrupole_coupling_size_MHz": 2.32, "highest_NQR_line_MHz": 0.696}, "Se1": {"Vzz_1e21_V_per_m2": 1.92, "asymmetry": 0.01}, "Se2": {"Vzz_1e21_V_per_m2": 3.9, "asymmetry": 0.66}}}, "ground_state": {"method": "r²SCAN+rVV10", "program": "dft", "energy_above_hull_meV_per_atom": 0, "magnetic_order": "antiferromagnetic"}, "notes_on_the_results": {"notes": ["Where the asymmetry is near 1, Vzz's sign and axis say little."]}, "run_times": {"this_property": ["r²SCAN+rVV10 single point with electric field gradients (44 atoms, 48 k-points, spin-polarised): 2.7 min on 16 vCPUs (AMD EPYC)."]}}